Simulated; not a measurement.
{"formula": "LuAgSn", "space_group": "P-62m", "property": "electric field gradients and quadrupole couplings", "method": {"name": "r²SCAN", "program": "dft", "known_error": "In our tests on 74 crystals, 83 quadrupole couplings of various elements lay typically 10% from the measured ones, and within 25% four times in five, though small ones can be far off."}, "notes": ["The gradients are for atoms at rest. Vzz is the tensor's principal value of largest size. A coupling is the size of eQVzz/h, for the isotope's tabulated quadrupole moment Q (Stone, IAEA, INDC(NDS)-0833, 2021). A site's number counts its element's sites in the structure's order.", "Spin–orbit coupling is left out, which can move the gradients at and beside Lu and Sn. In our tests it moved some heavy elements' by next to nothing, and Bi's in Bi₂Se₃ by over half.", "The remaining notes are on the crystal's structure and ground state.", "A real form can lie above another if it is made at high pressure or temperature. DFT can also misrank two forms, as r²SCAN puts rutile above anatase, and hcp Co above bcc."], "caution": "Some of these results are doubtful; see the notes after them.", "values": {"sites": {"Lu": {"Vzz_1e21_V_per_m2": 7.93, "asymmetry": 0.99, "isotope": "175Lu", "quadrupole_coupling_size_MHz": 669, "highest_NQR_line_MHz": 128}, "Ag": {"Vzz_1e21_V_per_m2": -0.73, "asymmetry": 0.25}, "Sn1": {"Vzz_1e21_V_per_m2": 2.55, "asymmetry": 0.0}, "Sn2": {"Vzz_1e21_V_per_m2": -8.25, "asymmetry": 0.0}}}, "structure": {"cell": {"a": 7.272, "c": 4.426}, "sites": [["Lu", "3f", 0.4312, 0, 0], ["Ag", "3g", 0.7535, 0, 0.5], ["Sn", "1a", 0, 0, 0], ["Sn", "2d", "1/3", "2/3", 0.5]], "relaxed_in": "r²SCAN", "starting_structure": "a calculated one from the Materials Project"}, "ground_state": {"method": "r²SCAN", "program": "dft", "energy_above_hull_meV_per_atom": 15, "magnetic_order": "none"}, "notes_on_the_results": {"notes": ["At Ag, Sn1 and Sn2, a coarser mesh of k-points may change the gradient by up to a quarter, or by 0.04 × 10²¹ V/m² where it is small.", "Where the asymmetry is near 1, Vzz's sign and axis say little.", "The remaining notes are on the crystal's structure and ground state.", "The crystal lies 15 meV per atom above another structure of this formula, one from the Materials Project in space group P6_3mc."]}, "run_times": {"this_property": ["r²SCAN single point with electric field gradients (9 atoms, 2,736 k-points): 35 s on 16 vCPUs (AMD EPYC).", "r²SCAN single point with electric field gradients (9 atoms, 1,215 k-points): 67 s on 4 vCPUs (AMD EPYC).", "Together these used 14 vCPU-minutes."]}}